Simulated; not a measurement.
{"formula": "ScAlCO", "space_group": "P6_3mc", "property": "self-trapping of a carrier as a small polaron", "of": {"carrier": "electron"}, "method": {"name": "r²SCAN supercell at one k-point, searched from several distortions in PBEsol, with the carrier's self-interaction avoided by taking its energy from an orbital of the distorted, neutral cell and its forces from a run with a twentieth of it", "program": "VASP 6.6.1, with our DFT code for the permittivities", "known_error": "In 34 cases in oxides and halides, of which only three were free holes, it agreed with measurement on whether a carrier traps itself."}, "notes": ["A starting distortion around a single atom was calculated for Sc, and for no other element.", "The remaining notes are on the crystal's structure and ground state.", "The gap in r²SCAN is typically 20 to 30% too narrow, by our tests."], "structure": {"cell": {"a": 3.245, "c": 10.177}, "sites": [["Sc", "2b", "1/3", "2/3", 0], ["Al", "2a", 0, 0, 0.2167], ["C", "2b", "1/3", "2/3", 0.6381], ["O", "2a", 0, 0, 0.3932]], "relaxed_in": "r²SCAN", "starting_structure": "a calculated one from the Materials Project"}, "values": {"trapping_energy_eV": 0.0}, "ground_state": {"method": "r²SCAN", "program": "our DFT code", "energy_above_hull_meV_per_atom": 0, "magnetic_order": "none"}, "notes_on_the_results": {"notes": ["The supercell has 72 atoms, and its images lie 9.7 Å apart. In that cell, at one mean-value k-point, away from Γ, VASP relaxed two starting distortions with PBEsol, in which none bound the electron, and then the likeliest of them with r²SCAN. In r²SCAN, at that k-point, the undistorted cell's lowest empty orbital is 86% on Sc and 9% on O, counting only what lies within spheres about the atoms, which would miss much of it if it is s-like.", "No self-trapped electron was found. From the likeliest starting structure it spread too far to count as localised in both functionals, even when the forces that it exerts on the atoms were artificially increased. So the trapping energy is given as 0. A large polaron, wider than the cell, isn't ruled out."]}, "run_times": {"this_property": ["Our DFT code, r²SCAN single point (8 atoms, 147 k-points): 4 s on 4 vCPUs (Intel Xeon 6975P-C).", "Our DFT code, r²SCAN DFPT Γ-point phonons, permittivity and Born charges with their ground state (8 atoms, 243 k-points, 576-point k-mesh for the density and further k-points of its own for the field's response): 21 s on 16 vCPUs (AMD EPYC)."]}}